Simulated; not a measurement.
{"property": "binding energies and charge levels of a defect pair", "host": "zinc-blende AlAs", "formula": "AlAs", "space_group": "F-43m", "defect": "C on a site of As next to a vacancy of Al", "symbol": "C_As–v_Al", "method": "The defects' values and the gaps are calculated by DFT, and not measured. The main ones are the hybrid HSE06's, with r²SCAN's beside them where those were obtained. The program is the DFT code (and for some runs version 0.2.0), a plane-wave PAW code, at 420 eV, with one mean-value k-point in each supercell. In every functional the cell is held at r²SCAN's lattice, and the host's sites and the distances between them are r²SCAN's. At each charge r²SCAN relaxed many starts in the small cell (sites, bonds made or broken, spins and random moves), and the best of those in the main cell. HSE06 then relaxed the best few at the charges that might be stable, with further starts where a carrier might settle on one atom. In the main cell the lowest states' energies add r²SCAN's change from that k-point to a 2×2×2 mesh. Charged cells have Kumagai and Oba's correction (Phys. Rev. B 89, 195205), by our own code, with the static permittivity. Band edges are the perfect crystal's in the same functional, a hybrid's from a coarse mesh plus r²SCAN's change to a fine one, and they aren't shifted to the measured gap. As a check of the size, r²SCAN's lowest structures were relaxed again in the large cell. There is no spin–orbit coupling, dispersion term or vibrational energy. Each run's spin is collinear and fixed. Open shells with no net spin were tried only on dangling bonds in a covalent crystal, or where some moments had turned over by themselves. Holes on separate anions were mostly tried only with parallel spins, so their net spin is undecided.", "known_error": "Against 60 measured levels of pairs, most of them in Si and none a deep one in an oxide, this method's HSE06 missed by 0.09 eV on average and by at most 0.42, so close levels or spins may be in the wrong order, and 14 of the 60 came out metastable or at or beyond a band's edge. Against 18 measured binding energies HSE06 missed by 0.21 eV on average and by at most 0.74, nearly always binding too strongly. Other functionals' values weren't checked against measurements. Levels in wide-gap oxides and nitrides are probably less sure, since they move with the share of exact exchange. The large cell moved about 95% of r²SCAN's levels and bindings by 0.09 eV or less, though it tends to move a layered host's further. Searching 61 defects again, with three times the random moves, found a lower state in HSE06 for 5 of them, by 0.2 to 0.5 eV, and at 7 of 183 stable charges.", "definitions": "The two parts are nearest neighbours of their kinds of site, and an interstitial lies beside its partner or on an atom beside it. A binding energy is the separate parts' energy less the pair's, so it's positive where they attract. At a fixed charge the parts share it in the cheapest way that their counted states allow, which may leave a hole (h⁺) or an electron (e⁻) to the crystal. At a given Fermi level each has its own stable charge, and electrons come and go at that level. A neutral defect is the lowest of its neutral state and its charged ones with their carriers given to the crystal, at the band's edge or self-trapped. Each charge has the lowest sites, shape and spin that were found for it, so a level may join states on unlike sites. Levels are thermodynamic. Stable charges, structures and unlabelled values are HSE06's. A level at or just beyond an edge is of a localised state, and may lie inside the real gap, above all where HSE06's is too narrow. Another functional's values are for the same charges, from its own valence band, and may lie outside its own gap. They're left out where no such state was obtained in it, or its lowest isn't counted. A state isn't counted if a carrier has over 30% of its weight spread on the far half of the atoms, so shallow, hydrogen-like levels are missing, and such a donor or acceptor shows as charged across the gap. Nor is one in which the host breaks down at an extreme charge, by joining its anions with more holes than the parts bring or by further atoms leaving their sites, though most that have a milder charge's shape do count, as do most pairs with v_O at +2. Such states weren't searched in full. A state's energy is its cell's less the perfect cell's, with its electrons exchanged at the valence band's top and no reservoir for its atoms. Its nearest atoms are in Å from its middle. An atom's moment is the spin in its share of the cell, which can be a neighbour's dangling bond's. A small v is a vacancy.", "notes_with_values_in_HSE06_unless_they_name_another_method": ["Some of these results are doubtful; see the notes after them."], "band_gap_eV": {"HSE06": 2.09, "r2SCAN": 1.82}, "binding_energies": {"at_fixed_charge": [{"reaction": "C_As(-1) + v_Al(+1) → C_As–v_Al(0)", "binding_eV": {"HSE06": 0.03, "r2SCAN": -0.03}}, {"reaction": "C_As(-1) + v_Al(0) → C_As–v_Al(-1)", "binding_eV": {"HSE06": -0.27, "r2SCAN": -0.25, "r2SCAN_in_the_large_cell": -0.25}}, {"reaction": "C_As(-1) + v_Al(-1) → C_As–v_Al(-2)", "binding_eV": {"HSE06": -0.5, "r2SCAN": -0.49, "r2SCAN_in_the_large_cell": -0.5}}, {"reaction": "C_As(-1) + v_Al(-2) → C_As–v_Al(-3)", "binding_eV": {"HSE06": -0.76, "r2SCAN": -0.73, "r2SCAN_in_the_large_cell": -0.74}}], "by_fermi_level_in_HSE06": [{"fermi_level": "the valence band's top", "reaction": "C_As(-1) + v_Al(+1) → C_As–v_Al(0)", "binding_eV": {"HSE06": 0.03}}, {"fermi_level": "mid-gap", "reaction": "C_As(-1) + v_Al(-1) → C_As–v_Al(-2)", "binding_eV": {"HSE06": -0.5}}, {"fermi_level": "the conduction band's bottom", "reaction": "C_As(-1) + v_Al(-3) → C_As–v_Al(-3) + e⁻", "binding_eV": {"HSE06": -1.47}}], "between_neutral_defects_in_HSE06": {"binding_eV": {"HSE06": 0.1}, "with_their_carriers_in_the_crystal": ["C_As(-1)"]}}, "stable_charges_in_HSE06": [0, -1, -2, -3], "charge_transition_levels": [{"transition": "(0/-1)", "above_valence_band_eV": {"HSE06": 0.37, "r2SCAN": 0.14, "r2SCAN_in_the_large_cell": 0.14}, "below_conduction_band_in_HSE06_eV": 1.72}, {"transition": "(-1/-2)", "above_valence_band_eV": {"HSE06": 0.97, "r2SCAN": 0.82, "r2SCAN_in_the_large_cell": 0.81}, "below_conduction_band_in_HSE06_eV": 1.12}, {"transition": "(-2/-3)", "above_valence_band_eV": {"HSE06": 1.31, "r2SCAN": 1.11, "r2SCAN_in_the_large_cell": 1.11}, "below_conduction_band_in_HSE06_eV": 0.78}], "parts_alone": {"C_As": {"stable_charges_in_HSE06": [-1], "charge_transition_levels": []}, "v_Al": {"stable_charges_in_HSE06": [1, 0, -1, -2, -3], "charge_transition_levels": [{"transition": "(+1/0)", "above_valence_band_eV": {"HSE06": 0.08, "r2SCAN": -0.07}, "below_conduction_band_in_HSE06_eV": 2.01}, {"transition": "(0/-1)", "above_valence_band_eV": {"HSE06": 0.74, "r2SCAN": 0.57, "r2SCAN_in_the_large_cell": 0.56}, "below_conduction_band_in_HSE06_eV": 1.35}, {"transition": "(-1/-2)", "above_valence_band_eV": {"HSE06": 1.05, "r2SCAN": 0.87, "r2SCAN_in_the_large_cell": 0.88}, "below_conduction_band_in_HSE06_eV": 1.04}, {"transition": "(-2/-3)", "above_valence_band_eV": {"HSE06": 1.38, "r2SCAN": 1.2, "r2SCAN_in_the_large_cell": 1.19}, "below_conduction_band_in_HSE06_eV": 0.72}]}}, "states": [{"method": "HSE06, with r²SCAN's change to the finer mesh in its energy", "charge": 2, "stable_for_fermi_levels_eV": null, "net_spin_μB": 0, "structure": "One C lies 0.67 Å from a 4-fold site of As, with 3 Al at 2.02 Å. A 4-fold site of Al is empty, 3.13 Å from the C.", "energy_eV": {"HSE06": 5152.517}, "of_which_Kumagai_Oba_correction_eV": 0.161}, {"method": "HSE06", "charge": 1, "stable_for_fermi_levels_eV": null, "net_spin_μB": 1, "structure": "One C lies 0.67 Å from a 4-fold site of As, with 3 Al at 2.02 Å. A 4-fold site of Al is empty, 3.13 Å from the C. Its largest moments, in μB, are 0.65 on As, 0.65 on As and -0.57 on As. With opposed moments it may be a broken-symmetry stand-in, in which case the true spin state and the gaps to other spins may differ.", "energy_eV": {"HSE06": 5152.06}, "of_which_Kumagai_Oba_correction_eV": 0.009}, {"method": "HSE06, with r²SCAN's change to the finer mesh in its energy", "charge": 0, "stable_for_fermi_levels_eV": [0.0, 0.37], "net_spin_μB": 0, "structure": "One C lies 0.53 Å from a 4-fold site of As, with 3 Al at 1.97 Å. A 4-fold site of Al is empty, 2.99 Å from the C. Its largest moments, in μB, are 0.78 on C, -0.67 on As, -0.67 on As and 0.62 on As. With opposed moments it may be a broken-symmetry stand-in, in which case the true spin state and the gaps to other spins may differ.", "energy_eV": {"HSE06": 5151.93}, "of_which_Kumagai_Oba_correction_eV": 0, "nearest_atoms": ["C -0.86 0.86 -0.86", "Al -1.82 1.82 0.57", "Al -1.82 -0.57 -1.82", "Al 0.57 1.82 -1.82", "As 2.37 -2.37 -0.59", "As 2.40 0.63 2.37", "As -0.63 -2.40 2.37"], "next_state_found": {"method": "HSE06, with r²SCAN's change to the finer mesh in its energy", "higher_by_eV": {"HSE06": 0.02}, "net_spin_μB": 2, "structure": "One C lies 0.53 Å from a 4-fold site of As, with 3 Al at 1.97 Å. A 4-fold site of Al is empty, 2.99 Å from the C. Its largest moments, in μB, are 0.79 on C, 0.67 on As, 0.67 on As and -0.60 on As. With opposed moments it may be a broken-symmetry stand-in, in which case the true spin state and the gaps to other spins may differ."}}, {"method": "HSE06, with r²SCAN's change to the finer mesh in its energy", "charge": -1, "stable_for_fermi_levels_eV": [0.37, 0.97], "net_spin_μB": 3, "structure": "One C lies 0.54 Å from a 4-fold site of As, with 3 Al at 1.97 Å. A 4-fold site of Al is empty, 3.00 Å from the C. Its largest moments, in μB, are 0.79 on C, 0.48 on As, 0.46 on As and 0.45 on As.", "energy_eV": {"HSE06": 5152.302}, "of_which_Kumagai_Oba_correction_eV": 0.205, "nearest_atoms": ["C -0.87 0.87 -0.87", "Al -1.81 1.81 0.58", "Al 0.58 1.81 -1.81", "Al -1.81 -0.58 -1.81", "As 2.24 -2.24 -0.44", "As -0.45 -2.25 2.24", "As 2.25 0.46 2.25"], "next_state_found": {"method": "HSE06, with r²SCAN's change to the finer mesh in its energy", "higher_by_eV": {"HSE06": 0.01}, "net_spin_μB": 1, "structure": "One C lies 0.55 Å from a 4-fold site of As, with 3 Al at 1.97 Å. A 4-fold site of Al is empty, 3.01 Å from the C. Its largest moments, in μB, are -0.78 on C, 0.46 on As, 0.45 on As and 0.45 on As. With opposed moments it may be a broken-symmetry stand-in, in which case the true spin state and the gaps to other spins may differ."}}, {"method": "HSE06, with r²SCAN's change to the finer mesh in its energy", "charge": -2, "stable_for_fermi_levels_eV": [0.97, 1.31], "net_spin_μB": 2, "structure": "One C lies 0.54 Å from a 4-fold site of As, with 3 Al at 1.97 Å. A 4-fold site of Al is empty, 3.00 Å from the C. Its largest moments, in μB, are 0.79 on C and 0.61 on As.", "energy_eV": {"HSE06": 5153.272}, "of_which_Kumagai_Oba_correction_eV": 0.622, "nearest_atoms": ["C 0.87 -0.86 -0.87", "Al -0.59 -1.79 -1.81", "Al 1.81 -1.79 0.59", "Al 1.80 0.60 -1.80", "As -2.17 2.09 -0.39", "As 0.39 2.09 2.18", "As -2.32 -0.54 2.33"], "next_state_found": {"method": "HSE06, with r²SCAN's change to the finer mesh in its energy", "higher_by_eV": {"HSE06": 0.0}, "net_spin_μB": 0, "structure": "One C lies 0.54 Å from a 4-fold site of As, with 3 Al at 1.97 Å. A 4-fold site of Al is empty, 3.00 Å from the C. Its largest moments, in μB, are 0.78 on C and -0.61 on As. With opposed moments it may be a broken-symmetry stand-in, in which case the true spin state and the gaps to other spins may differ."}}, {"method": "HSE06, with r²SCAN's change to the finer mesh in its energy", "charge": -3, "stable_for_fermi_levels_eV": [1.31, 2.09], "net_spin_μB": 1, "structure": "One C lies 0.53 Å from a 4-fold site of As, with 3 Al at 1.97 Å. A 4-fold site of Al is empty, 2.99 Å from the C. Its largest moments, in μB, are 0.79 on C.", "energy_eV": {"HSE06": 5154.582}, "of_which_Kumagai_Oba_correction_eV": 1.256, "nearest_atoms": ["C -0.86 -0.86 0.86", "Al -1.79 0.61 1.79", "Al -1.79 -1.79 -0.61", "Al 0.61 -1.79 1.79", "As -0.41 2.14 -2.14", "As 2.14 -0.42 -2.14", "As 2.14 2.14 0.42"]}, {"method": "HSE06, with r²SCAN's change to the finer mesh in its energy", "charge": -4, "stable_for_fermi_levels_eV": null, "net_spin_μB": 0, "structure": "One C lies 0.42 Å from a 4-fold site of As, with 3 Al at 1.88 Å. A 4-fold site of Al is empty, 2.88 Å from the C.", "energy_eV": {"HSE06": 5157.008}, "of_which_Kumagai_Oba_correction_eV": 2.126}], "search": {"charges_tried": [-6, -5, -4, -3, -2, -1, 0, 1, 2, 3, 4], "r2SCAN_relaxations_in_the_small_cell": 570, "r2SCAN_relaxations_in_the_main_cell": 118, "HSE06_relaxations": 19}, "host_crystal": {"lattice": "relaxed in r²SCAN", "primitive_cell_Å": ["2.8390 -2.8390 0.0000", "-2.8390 0.0000 -2.8389", "2.8390 2.8390 0.0000"], "atoms_Å": ["Al 0.0000 0.0000 0.0000", "As 1.4195 -1.4195 -1.4195"], "static_permittivity_in_r2SCAN_xx_yy_zz": [10.2, 10.2, 10.2], "supercells": {"small": {"atoms": 64, "nearest_image_Å": 11.4}, "main": {"atoms": 216, "nearest_image_Å": 17.0, "matrix": [[-3, -6, -3], [-3, 0, 3], [-3, 0, -3]], "k_point": [0.23, -0.23, -0.25]}, "large": {"atoms": 512, "nearest_image_Å": 22.7}}}, "notes_on_the_results": {"notes_with_values_in_HSE06_unless_they_name_another_method": ["C_As–v_Al(0) is metastable: in r²SCAN the same atoms are 0.58 eV lower as another defect, which isn't counted and wasn't itself searched. There: One As lies 0.52 Å from a 4-fold site of Al, with 1 C at 2.00 Å, 2 As at 2.59 Å and 2 Al at 3.21 to 3.22 Å. One C lies on a 4-fold site of As, with 1 As at 2.00 Å and 3 Al at 2.03 to 2.07 Å. A 4-fold site of As is empty, 2.54 Å from the As and 4.10 Å from the C. Those two atoms are 2.00 Å apart.", "C_As–v_Al(0) has another spin within 0.1 eV, so its spin is undecided.", "C_As–v_Al(-1) has another spin within 0.1 eV, so its spin is undecided.", "C_As–v_Al(-2) has another spin within 0.1 eV, so its spin is undecided.", "In r²SCAN, at some Fermi levels, the atoms of C_As–v_Al are lower as another defect of charge +2, which isn't counted. There: One As lies 0.48 Å from a 4-fold site of Al, with 1 C at 2.01 Å, 2 As at 2.58 Å and 2 Al at 3.26 Å. One C lies on a 4-fold site of As, with 1 As at 2.01 Å and 3 Al at 2.05 to 2.07 Å. A 4-fold site of As is empty, 2.48 Å from the As and 4.05 Å from the C. Those two atoms are 2.01 Å apart.", "v_Al(+1) is metastable: in r²SCAN the same atoms are 0.49 eV lower as another defect, which isn't counted and wasn't itself searched. There: One As lies on a 4-fold site of Al, with 3 As at 2.49 Å. A 4-fold site of As is empty, 2.35 Å from the As.", "v_Al(+1) has another spin within 0.1 eV, so its spin is undecided.", "v_Al(0) has another spin within 0.1 eV, so its spin is undecided.", "v_Al(-1) has another spin within 0.1 eV, so its spin is undecided.", "In r²SCAN, at some Fermi levels, the atoms of v_Al are lower as another defect of charge +3, which isn't counted. There: One As lies on a 4-fold site of Al, with 3 As at 2.49 Å. A 4-fold site of As is empty, 2.28 Å from the As."]}, "run_times": ["search of many r²SCAN relaxations, four at a time, in the small cell, 16 runs (63 to 64 atoms): 836 to 2,735 s each on 16 vCPUs (AMD EPYC).", "r²SCAN relaxation, in the main cell, 120 runs: 5 to 31 s each on one H100.", "HSE06 band edges, in the primitive cell (2 atoms): 7 s on 32 vCPUs (AMD EPYC).", "r²SCAN band edges, in the primitive cell, 2 runs (2 atoms): 5 to 24 s each on 32 vCPUs (AMD EPYC).", "HSE06 relaxation, in the main cell, 20 runs: 11 to 65 s each on one H100.", "r²SCAN single point, in the main cell on 2×2×2 k-points, 26 runs: 8 to 21 s each on one H100.", "r²SCAN single point, in the main cell, 12 runs: 4 to 9 s each on one H100.", "r²SCAN relaxation, in the large cell, 6 runs: 11 to 34 s each on one H100."]}